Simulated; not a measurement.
{"formula": "Ca2PtGe3", "space_group": "P6/mmm", "property": "relaxed structure and formation energy", "method": {"name": "r²SCAN", "program": "dft", "known_error": "On alloys and other crystals with few anions or none in our tests, it missed measured formation enthalpies by 0.05 eV per atom and volumes by 1.5% on average. Its competing phases and elements may have used one too. Put on one zero, their energies agreed within 0.13 meV per atom in nine of ten, but about one magnetic run in fifty ended in another state."}, "notes": ["A learned potential took the relaxation's first steps, and DFT finished it. No distortion of lower symmetry was looked for, except any that an order of spins or orbitals brings, so the crystal may be unstable against one.", "The values with spin–orbit coupling rest on a further run, with no atom moved. All the others leave it out.", "The hull is built from a list of measured and predicted phases of these elements, in the same method. Most of those were relaxed by a learned potential and then loosely by DFT, which in a few left the potential's cell as it was.", "In our tests the cohesive energies of 22 transition metals missed by 0.4 eV per atom on average, and a compound carries its elements' errors in proportion.", "The states at the Fermi level are averaged over about 0.1 eV.", "A label such as Ca1 counts that element's sites, in the structure's order.", "The formation energy is relative to fcc Ca, fcc Pt and diamond Ge.", "Our list of phases has no other structure of this formula, so none was compared."], "values": {"formation_energy_eV_per_atom": -0.817, "energy_above_hull_meV_per_atom": 0, "cohesive_energy_eV_per_atom": 4.4, "band_gap_eV": 0.0, "states_at_fermi_level_per_eV_per_atom": 0.23, "unenhanced_sommerfeld_coefficient_mJ_per_K2_per_mol_of_atoms": 0.55, "density_g_per_cm3": 6.25, "volume_Å3_per_atom": 21.83, "magnetic_order": "none", "formation_energy_with_spin_orbit_eV_per_atom": -0.807, "band_gap_with_spin_orbit_eV": 0.0, "states_at_fermi_level_with_spin_orbit_per_eV_per_atom": 0.24, "dimensions_of_bonding": 3, "is_polar": false, "nearest_neighbours_Å": {"Pt–Ge": 2.43, "Ca–Ge": 3.23}, "neighbours": {"Ca1": "12 Ge at 3.24 Å", "Ca2": "8 Ge at 3.23 Å and 4 Pt at 3.23 Å", "Pt": "3 Ge at 2.43 Å and 6 Ca at 3.23 Å", "Ge": "1 Pt at 2.43 Å, 2 Ge at 2.45 Å and 6 Ca (4 at 3.23 and 2 at 3.24 Å)"}, "lowest_mixture_of_other_formulas": [{"formula": "CaPtGe2", "space_group": "Immm", "share_of_atoms": 0.444, "formation_energy_eV_per_atom": -0.787, "structure_is_from": "the Materials Project"}, {"formula": "Ca3PtGe3", "space_group": "C2/m", "share_of_atoms": 0.389, "formation_energy_eV_per_atom": -0.868, "structure_is_by_analogy": true}, {"formula": "CaGe2", "space_group": "R-3m", "share_of_atoms": 0.167, "formation_energy_eV_per_atom": -0.56, "structure_is_from": "the Materials Project"}], "energy_above_that_mixture_meV_per_atom": -36}, "measured": ["Measured: volume 21.75 Å³/atom (diffraction)."], "structure": {"cell": {"a": 8.456, "c": 4.23}, "sites": [["Ca", "1a", 0, 0, 0], ["Ca", "3f", 0.5, 0, 0], ["Pt", "2d", "1/3", "2/3", 0.5], ["Ge", "6m", 0.1672, 0.3344, 0.5]], "relaxed_in": "r²SCAN", "before_relaxation": {"source": "a calculated one from the Open Quantum Materials Database", "space_group": "P6/mmm", "cell": {"a": 8.535, "c": 4.216}, "sites": [["Ca", "1a", 0, 0, 0], ["Ca", "3f", 0.5, 0, 0], ["Pt", "2d", "1/3", "2/3", 0.5], ["Ge", "6m", 0.1671, 0.3342, 0.5]]}}, "notes_on_the_results": {"notes": ["The relaxed crystal is itself among the listed phases, one from OQMD.", "No moments survive from a start with parallel spins."]}, "run_times": {"relaxation_and_ground_state": ["r²SCAN single point, 4 runs (12 atoms): from 11 s (225 k-points, light settings) to 19 s (432 k-points) on 4 vCPUs (AMD EPYC), summing to 61 s.", "r²SCAN relaxation (12 atoms, 225 k-points, 5 steps): 13 s on 16 vCPUs (AMD EPYC).", "r²SCAN single point with band energies (12 atoms, 225 k-points, bands at 98 k-points): 12 s on 16 vCPUs (AMD EPYC).", "r²SCAN single point with density of states (12 atoms, 112 k-points, 896-point k-mesh for the density of states): 9 s on 16 vCPUs (AMD EPYC).", "r²SCAN+SOC single point with density of states (12 atoms, 112 k-points, 896-point k-mesh for the density of states): 30 s on 16 vCPUs (AMD EPYC).", "Together these used 21 vCPU-minutes."]}}